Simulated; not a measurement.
{"formula": "Ba2Cu2SeSF2", "space_group": "P4mm", "property": "elastic stiffness", "method": {"name": "r²SCAN, from the stresses under strains of about 1% with the atoms relaxed, at 0 K", "program": "dft", "known_error": "In our tests of r²SCAN on semiconductors and insulators without moments, the bulk modulus was typically 6% from the measured one (167 crystals), and the shear modulus 4%, mostly too high (57)."}, "notes": ["The constants are the independent ones, in Voigt's notation, with x along a and y in the plane of a and b.", "The first three moduli are a polycrystal's, as Hill's means of Reuss's and Voigt's bounds, and they give the sound speeds and the Debye temperature. The hydrostatic bulk modulus is a single crystal's, in the limit of zero pressure. The minimum conductivity is Cahill's estimate of what vibrations alone would carry in the same solid fully disordered, at high temperature, and isn't the crystal's.", "An elastically stable crystal can still have unstable vibrations.", "The remaining notes are on the crystal's structure and ground state.", "r²SCAN puts Cu's and Ag's filled d levels too high, so such a compound's gap is typically 0.6 to 1.1 eV too narrow, and can close."], "values": {"bulk_modulus_GPa": 63.2, "shear_modulus_GPa": 27.8, "young_modulus_GPa": 72.7, "poisson_ratio": 0.31, "elastically_stable": true, "elastic_constants_GPa": {"C11": 112, "C12": 32.4, "C13": 49.1, "C33": 85.1, "C44": 32.2, "C66": 20.5}, "density_g_per_cm3": 5.8, "hydrostatic_bulk_modulus_GPa": 63.1, "bulk_modulus_bounds_GPa": [63.1, 63.3], "shear_modulus_bounds_GPa": [26.7, 28.8], "universal_anisotropy_index": 0.4, "bulk_over_shear_modulus": 2.28, "young_moduli_along_x_y_z_GPa": [83.1, 83.1, 51.6], "linear_compressibilities_along_x_y_z_per_TPa": [4.84, 4.84, 6.16], "longitudinal_sound_speed_km_per_s": 4.16, "transverse_sound_speed_km_per_s": 2.19, "mean_sound_speed_km_per_s": 2.45, "debye_temperature_K": 270, "minimum_lattice_thermal_conductivity_W_per_m_K": 0.65}, "structure": {"cell": {"a": 4.154, "c": 9.145}, "sites": [["Ba", "1a", 0, 0, 0], ["Ba", "1b", 0.5, 0.5, 0.3496], ["Cu", "2c", 0.5, 0, 0.6883], ["Se", "1a", 0, 0, 0.5295], ["S", "1b", 0.5, 0.5, 0.8239], ["F", "2c", 0.5, 0, 0.1744]], "relaxed_in": "r²SCAN", "starting_structure": "a calculated one from the Open Quantum Materials Database"}, "ground_state": {"method": "r²SCAN", "program": "dft", "energy_above_hull_meV_per_atom": 3, "magnetic_order": "none"}, "run_times": {"this_property": ["r²SCAN relaxation in a fixed cell for the elastic constants, 2 runs (8 atoms, 128 k-points, 6 steps): 22 to 25 s each on 16 vCPUs (AMD EPYC).", "r²SCAN relaxation in a fixed cell for the elastic constants, 3 runs (8 atoms, 128 k-points): from 22 s (3 steps) to 39 s (4 steps) on 4 vCPUs, summing to 87 s.", "Together these used 18 vCPU-minutes."]}}